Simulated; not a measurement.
{"formula": "HfFeRhAl", "space_group": "F-43m", "property": "relaxed structure and formation energy", "method": {"name": "r²SCAN", "program": "dft", "known_error": "On alloys and other crystals with few anions or none in our tests, it missed measured formation enthalpies by 0.05 eV per atom and volumes by 1.5% on average. Its competing phases and elements may have used one too. Put on one zero, their energies agreed within 0.13 meV per atom in nine of ten, but about one magnetic run in fifty ended in another state."}, "notes": ["A learned potential took the relaxation's first steps, and DFT finished it. No distortion of lower symmetry was looked for, except any that an order of spins or orbitals brings, so the crystal may be unstable against one.", "The values with spin–orbit coupling rest on a further run, with no atom moved and the spins started along c. All the others leave it out.", "The hull is built from a list of measured and predicted phases of these elements, in the same method. Most of those were relaxed by a learned potential and then loosely by DFT, which in a few left the potential's cell as it was.", "In our tests the cohesive energies of 22 transition metals missed by 0.4 eV per atom on average, and a compound carries its elements' errors in proportion.", "Our list of phases has no other structure of this formula, so none was compared.", "r²SCAN puts the magnetic metals Cr, Fe and Co too low in energy beside many of their compounds, so one that has been made can seem unstable, most of all where that element is among its competing phases. In our tests, the formation energies of CoSb, Co₂P, Zr₂Co, HfCo₂, FeGe, FeSi and Cr₃Si lay about 0.1 to 0.2 eV per atom above measured ones, but those of Pt's alloys with Cr or Fe (CrPt₃, FePt, FePt₃ and Fe₃Pt) lay about as far below.", "Its gap is called direct or indirect in the zone of the magnetic cell, which is twice as large as the crystal's primitive cell and folds its bands.", "r²SCAN can choose the wrong magnetic order, or give one to a crystal that really has none."], "caution": "Some of these results are doubtful; see the notes after them.", "values": {"formation_energy_eV_per_atom": -0.67, "energy_above_hull_meV_per_atom": 60, "cohesive_energy_eV_per_atom": 5.68, "band_gap_eV": 0.28, "gap_is_direct": false, "least_direct_gap_eV": 0.3, "density_g_per_cm3": 10.49, "volume_Å3_per_atom": 14.42, "magnetic_order": "antiferromagnetic", "kind_of_order_is_decided_in_this_method": true, "net_moment_μB_per_formula_unit": 0.0, "formation_energy_with_spin_orbit_eV_per_atom": -0.675, "band_gap_with_spin_orbit_eV": 0.24, "dimensions_of_bonding": 3, "is_polar": false, "nearest_neighbours_Å": {"Fe–Al": 2.66, "Hf–Fe": 2.66, "Hf–Rh": 2.66}, "neighbours": {"Hf": "4 Fe at 2.66 Å, 4 Rh at 2.66 Å and 6 Al at 3.07 Å", "Fe": "4 Hf at 2.66 Å, 4 Al at 2.66 Å and 6 Rh at 3.07 Å", "Rh": "4 Hf at 2.66 Å, 4 Al at 2.66 Å and 6 Fe at 3.07 Å", "Al": "4 Fe at 2.66 Å, 4 Rh at 2.66 Å and 6 Hf at 3.07 Å"}, "lowest_mixture_of_other_formulas": [{"formula": "HfFe2", "space_group": "Fd-3m", "share_of_atoms": 0.375, "formation_energy_eV_per_atom": -0.256, "structure_is_from": "the Materials Project"}, {"formula": "HfRhAl", "space_group": "Pnma", "share_of_atoms": 0.375, "formation_energy_eV_per_atom": -0.913, "structure_is_from": "our own calculations"}, {"formula": "RhAl", "space_group": "Pm-3m", "share_of_atoms": 0.25, "formation_energy_eV_per_atom": -1.167, "structure_is_from": "the Materials Project"}], "energy_above_that_mixture_meV_per_atom": 60}, "structure": {"cell": {"a": 6.133}, "sites": [["Hf", "4a", 0, 0, 0], ["Fe", "4c", 0.25, 0.25, 0.25], ["Rh", "4d", 0.75, 0.75, 0.75], ["Al", "4b", 0.5, 0.5, 0.5]], "relaxed_in": "r²SCAN", "before_relaxation": {"source": "a calculated one from the Open Quantum Materials Database", "space_group": "F-43m", "cell": {"a": 6.152}, "sites": [["Hf", "4a", 0, 0, 0], ["Fe", "4c", 0.25, 0.25, 0.25], ["Rh", "4d", 0.75, 0.75, 0.75], ["Al", "4b", 0.5, 0.5, 0.5]]}}, "notes_on_the_results": {"notes": ["The formation energy is relative to hcp Hf, ferromagnetic bcc Fe, fcc Rh and fcc Al.", "Spin–orbit coupling changes the gap little, and narrows the direct gaps little on average, so the bands are taken not to be inverted by it.", "Calculated moments can open a gap as narrow as this crystal's in one that is really a metal, as r²SCAN's do in TaSe₂, though a real gap may also be wider."]}, "run_times": {"relaxation_and_ground_state": ["The learned potential PET-OMat, first guess at the structure, which DFT may not use (4 atoms): 8 s on 4 vCPUs (Intel Xeon).", "r²SCAN single point, 8 runs: from 5 s (4 atoms, 6×6×6 k-mesh, light settings) to 31 s (8 atoms, 392 k-points, spin-polarised) on 4 vCPUs (AMD EPYC), summing to 1.7 min.", "r²SCAN relaxation, 4 runs (4 atoms): from 7 s (7×7×7 k-mesh, 4 steps) to 22 s (8×8×8 k-mesh, spin-polarised, 5 steps) on 4 vCPUs (AMD EPYC), summing to 59 s.", "r²SCAN relaxation (8 atoms, 256 k-points, spin-polarised, 6 steps): 16 s on 16 vCPUs (AMD EPYC).", "r²SCAN single point, 3 runs (spin-polarised): from 7 s (4 atoms, 6×6×6 k-mesh) to 44 s (8 atoms, 256 k-points, light settings) on 4 vCPUs (AMD EPYC), summing to 63 s.", "r²SCAN relaxation (4 atoms, 9×9×9 k-mesh, spin-polarised, 5 steps): 56 s on 4 vCPUs (AMD EPYC).", "r²SCAN single point with band energies (8 atoms, 392 k-points, bands at 99 k-points, spin-polarised): 16 s on 16 vCPUs (AMD EPYC).", "r²SCAN single point with band energies, 3 runs (8 atoms, spin-polarised): from 15 s (108 k-points, bands at 8 k-points) to 30 s (392 k-points, bands at 16 k-points) on 4 vCPUs (AMD EPYC), summing to 66 s.", "r²SCAN+SOC single point with band energies (8 atoms, 108 k-points, bands at 8 k-points): 3.4 min on 4 vCPUs (AMD EPYC).", "r²SCAN+SOC single point with band energies (8 atoms, 108 k-points, with a search for the band edges over many further k-points): 6.3 min on 16 vCPUs (AMD EPYC).", "Together these used 2.5 vCPU-hours."]}}